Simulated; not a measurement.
{"formula": "Sr2YGeSe5", "space_group": "Cmc2_1", "property": "plasma frequency and Fermi velocity", "method": {"name": "r²SCAN+rVV10", "program": "The DFT code and BoltzTraP2 26.3.1", "known_error": "In our tests on 28 metals, its plasma frequencies missed the measured ones by 13% in the median and were mostly too high, most of all in the magnets Fe and FeSn, at 1.7 and 2.6 times the measured."}, "notes": ["BoltzTraP2 interpolated the bands from 599 irreducible k-points. The sums over the Fermi surface are at 300 K, without spin–orbit coupling. The plasma frequency is Drude's, unscreened. All electrons are taken to have one mean free path λ, which isn't calculated. Correlations that make electrons heavier are left out."], "caution": "Some of these results are doubtful; see the notes after them.", "structure": {"cell": {"a": 4.358, "b": 18.088, "c": 12.403}, "sites": [["Sr", "4a", 0, 0.118, 0], ["Sr", "4a", 0, 0.1225, 0.3576], ["Y", "4a", 0, 0.2065, 0.6585], ["Ge", "4a", 0, 0.4452, 0.2445], ["Se", "4a", 0, 0.042, 0.6565], ["Se", "4a", 0, 0.2959, 0.0101], ["Se", "4a", 0, 0.3157, 0.3169], ["Se", "4a", 0, 0.3577, 0.6773], ["Se", "4a", 0, 0.4984, 0.918]], "relaxed_in": "r²SCAN+rVV10", "starting_structure": "a calculated one from the Alexandria database"}, "values": {"plasma_frequency_eV": 2.14, "rms_fermi_velocity_1e5_m_per_s": 10.0, "resistivity_times_mean_free_path_1e-16_ohm_m2": 108, "lowest_plasma_frequency_eV": 0.08, "highest_plasma_frequency_eV": 3.71, "resistivity_times_mean_free_path_along_best_axis_1e-16_ohm_m2": 36.3, "resistivity_times_mean_free_path_along_worst_axis_1e-16_ohm_m2": null}, "ground_state": {"method": "r²SCAN+rVV10", "program": "dft", "energy_above_hull_meV_per_atom": 44, "magnetic_order": "none"}, "notes_on_the_results": {"notes": ["The plasma frequency is 3.71 eV along a, 0.25 along c and 0.08 along b, with a root mean square of 2.14. On their own k-mesh, these sums have 0.048 states per eV and atom at the Fermi level.", "The resistivity times λ is 36.3 × 10⁻¹⁶ Ω m² along a, 7000 along c and 92000 along b, with a harmonic mean of 108. A product of over 999 isn't given as a value, since it is only rough, and the k-mesh's noise can make it far too low.", "A plasma frequency under 0.2 eV may be mostly the k-mesh's noise.", "Its free electrons move almost only along one direction. Such a metal often opens a gap by a Peierls distortion, which needs a larger cell or less symmetry than the relaxation allows."]}, "run_times": {"this_property": ["r²SCAN+rVV10 single point with band energies, 7 runs (18 atoms, 120 k-points): from 24 s (bands at 48 k-points) to 2.6 min (bands at 220 k-points) on 16 vCPUs, summing to 10 min.", "BoltzTraP2, band interpolation and Boltzmann transport, 4 runs (18 atoms, 3 bands): from 2 s (48 irreducible k-points) to 3 s (599 irreducible k-points) on 4 vCPUs (Intel Xeon), summing to 9 s.", "Together these used 2.7 vCPU-hours."]}}